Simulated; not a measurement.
{"formula": "ThCo2SiC", "space_group": "Cmcm", "property": "plasma frequency and Fermi velocity", "method": {"name": "r²SCAN", "program": "The DFT code and BoltzTraP2 26.3.1", "known_error": "In our tests on 28 metals, its plasma frequencies missed the measured ones by 13% in the median and were mostly too high, most of all in the magnets Fe and FeSn, at 1.7 and 2.6 times the measured."}, "notes": ["BoltzTraP2 interpolated the bands from 2210 irreducible k-points. The sums over the Fermi surface are at 300 K, without spin–orbit coupling. The plasma frequency is Drude's, unscreened. All electrons are taken to have one mean free path λ, which isn't calculated. Correlations that make electrons heavier are left out.", "These are the figures of the magnetic order that is given, and can change much with that order.", "The remaining notes are on the crystal's structure and ground state.", "r²SCAN puts the magnetic metals Cr, Fe and Co too low in energy beside many of their compounds, so one that has been made can seem unstable, most of all where that element is among its competing phases.", "r²SCAN can give a metal moments that are too large, or that the real one lacks, and can choose the wrong order."], "values": {"plasma_frequency_eV": 2.06, "rms_fermi_velocity_1e5_m_per_s": 1.99, "resistivity_times_mean_free_path_1e-16_ohm_m2": 25.6, "lowest_plasma_frequency_eV": 1.87, "highest_plasma_frequency_eV": 2.34, "resistivity_times_mean_free_path_along_best_axis_1e-16_ohm_m2": 21.9, "resistivity_times_mean_free_path_along_worst_axis_1e-16_ohm_m2": 28.8}, "structure": {"cell": {"a": 3.869, "b": 10.764, "c": 6.741}, "sites": [["Th", "4c", 0, 0.4419, 0.25], ["Co", "8f", 0, 0.1644, 0.0573], ["Si", "4c", 0, 0.7229, 0.25], ["C", "4a", 0, 0, 0]], "relaxed_in": "r²SCAN", "starting_structure": "a calculated one from the Alexandria database"}, "ground_state": {"method": "r²SCAN", "program": "dft", "energy_above_hull_meV_per_atom": 43, "magnetic_order": "antiferromagnetic"}, "notes_on_the_results": {"notes": ["The plasma frequency is 2.34 eV along a, 1.95 along b and 1.87 along c, with a root mean square of 2.06. On their own k-mesh, these sums have 0.58 states per eV and atom at the Fermi level.", "The resistivity times λ is 21.9 × 10⁻¹⁶ Ω m² along a, 26.9 along b and 28.8 along c, with a harmonic mean of 25.6."]}, "run_times": {"this_property": ["r²SCAN single point with band energies, 16 runs (20 atoms, 336 k-points, spin-polarised): from 50 s (bands at 60 k-points) to 2.3 min (bands at 368 k-points) on 16 vCPUs (Intel Xeon), summing to 27 min.", "BoltzTraP2, band interpolation and Boltzmann transport, 5 runs (20 atoms, 20 bands): from 4 s (60 irreducible k-points) to 29 s (2,210 irreducible k-points) on 4 vCPUs (Intel Xeon), summing to 53 s.", "Together these used 7.2 vCPU-hours."]}}